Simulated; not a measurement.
{"material": "amorphous SiO₂/largely crystalline HfO₂ with an oxide layer of 75% Mo and 25% Pa", "family": "dipole layers between amorphous silica and largely crystalline hafnia", "design": {"dopant": "Pa", "codopant": "Mo", "share": 75}, "added_cations_1e14_per_cm2": {"Mo": 5.44, "Pa": 1.81}, "method": "Learned potentials made this structure. NEP89 quenched the two films, and PET-MAD relaxed them, and then, with every mass set to 25 u, melted the middle of the stack at 5000 K, held it at 3200 K for 4.5 ps, cooled it to 1400 K in 9 ps and then to 100 K, and relaxed it. r²SCAN at 500 eV (PAW, Γ point, dipole correction) then relaxed it for up to 12 steps, towards 0.12 eV/Å. Atoms tagged 0 stayed where the potentials put them, and those tagged 2 moved as one body. The undoped stacks' and crystalline oxides' values were calculated beforehand in the DFT code, with the same PAW files. A threshold shift is the vacuum step of a blank, which is the same stack with a layer of HfO₂, less this stack's.", "check_against_measurements": "This method missed its check: for six elements, differences between mean shifts were 0.32 V off, where 0.25 was allowed and predicting no change gives 0.44. That supports a large change's direction, and not its size. The other quantities are unchecked. No measured shift was compared for Mo. No measured shift was compared for Pa.", "limits": "There is no silicon channel, gate metal or fixed charge, and the layer was put at the interface by hand. The potentials have no explicit long-range electrostatics. PET-MAD's energies favour large dipoles more than r²SCAN's do, so it probably exaggerates differences between layers. The slab's free faces can set its gap. The melt's height is fixed by an assumed volume for each oxide, which the added thickness mostly repeats.", "note": "This is one small glass. Its step scatters from glass to glass by 0.6 to 1.2 V, depending on the layer, so only the mean of many is a prediction. A state's shares are as the DFT code divides it among the atoms, and another division would give other shares.", "zero_of_the_shifts": "The blank only adds HfO₂ to HfO₂, which should shift nothing, yet its vacuum step lies 0.26 ± 0.05 V from that of the stack with no layer, for an unknown cause. So the zero of these shifts is unsure by about that much, and those from the blank were mostly more negative than the measured ones. This layer's mean shift is negative from the blank and positive from the stack with no layer, so the calculation doesn't show which way it moves a threshold.", "threshold_shift_of_all_cells_V": {"mean": -0.238, "standard_error": 0.08, "cells": 124, "mean_from_the_stack_with_no_layer": 0.026}, "r2SCAN": {"vacuum_step_hafnia_less_silica_eV": -1.801, "slab_gap_eV": 2.002, "highest_filled_state_shares": {"O": 0.77, "Si": 0.0, "Hf": 0.01, "Mo": 0.02, "Pa": 0.2}, "lowest_empty_state_shares": {"O": 0.37, "Si": 0.0, "Hf": 0.05, "Mo": 0.58, "Pa": 0.0}, "threshold_shift_V": 0.917, "largest_force_left_eV_per_angstrom": 0.131, "dopants": {"Mo": {"effective_coordination_number": 4.15, "oxygen_bond_angstrom": 1.789, "share_of_its_oxygens_on_Si": 0.0, "share_of_its_oxygens_on_Hf": 0.56}, "Pa": {"effective_coordination_number": 5.37, "oxygen_bond_angstrom": 2.147, "share_of_its_oxygens_on_Si": 0.0, "share_of_its_oxygens_on_Hf": 0.62}}, "Si_O_Si_bridges": 48, "oxygens_on_one_Si": 0, "O_O_bonds": 0}, "structure_from_the_learned_potentials": {"cell_angstrom": [10.5, 10.5, 31.0], "elements": "O Si O O O O Si O O O Si O O Si O O Si Si Si O O Si O O O Si Si O Si O O O Si O O Si Si O O Si O Si O Si O O O O Si Si O O Si O O Si O O Si O O O O O O O Si O O O Si O O O Hf O O O O O Hf O O Hf O O Hf O O O Hf O O O Hf O O O Hf O Hf O O O O O O O O O O O Hf O O Hf Hf Hf O O Hf O O Hf Hf Hf Hf Hf Hf Hf O O O Hf Hf Hf O O O O O O Hf O O O Mo O Pa O Mo O O O O O Pa O O O Mo O Mo O O O O Mo Mo O O O O O O", "tags": "0100100010110011011101001011001101001001100010000001001000010111011011111122122211121122122121122121112221121222221121222221212221111111211112121111111111111111111111111111111", "positions_angstrom": [[7.891, 5.193, 6.574], [9.342, 1.796, 10.636], [6.822, 0.282, 8.303], [1.609, 0.13, 8.254], [1.846, 1.61, 10.542], [0.536, 1.276, 6.132], [8.693, 3.921, 7.238], [8.406, 7.182, 8.275], [3.559, 9.011, 12.216], [0.491, 7.145, 8.167], [8.831, 4.696, 10.352], [7.815, 1.714, 10.118], [2.058, 3.404, 5.624], [9.74, 7.282, 9.214], [9.706, 6.09, 10.351], [7.058, 8.915, 10.176], [4.563, 2.6, 8.512], [2.389, 8.021, 11.648], [3.271, 5.145, 11.748], [7.323, 5.08, 10.866], [5.439, 8.671, 8.007], [9.976, 9.355, 11.434], [3.94, 5.146, 5.485], [1.858, 6.798, 5.894], [3.045, 5.249, 10.138], [4.308, 0.776, 6.184], [6.027, 6.007, 11.187], [0.936, 8.746, 11.915], [6.03, 9.64, 9.157], [7.02, 7.79, 6.101], [6.04, 9.929, 12.323], [3.91, 1.131, 12.121], [7.302, 1.797, 8.57], [9.853, 8.735, 9.927], [4.41, 7.724, 5.739], [0.564, 7.515, 6.571], [7.092, 8.783, 11.812], [9.622, 7.086, 5.943], [4.414, 2.258, 5.435], [3.149, 2.275, 11.263], [9.823, 0.506, 11.53], [1.221, 1.483, 9.056], [6.127, 2.892, 8.61], [3.434, 6.524, 6.221], [4.885, 5.253, 12.09], [3.928, 3.719, 7.558], [5.436, 10.142, 5.826], [4.317, 1.161, 7.775], [8.194, 6.815, 6.694], [3.628, 3.622, 5.969], [8.135, 2.38, 7.286], [2.563, 6.519, 12.345], [0.884, 2.815, 6.553], [3.536, 6.479, 7.831], [10.133, 1.555, 9.25], [1.424, 10.497, 6.632], [8.848, 4.271, 8.798], [2.868, 0.084, 5.896], [5.616, 8.594, 6.39], [7.736, 6.08, 14.43], [0.703, 9.109, 6.313], [6.466, 7.285, 12.115], [2.806, 3.624, 12.128], [4.793, 10.178, 10.082], [10.112, 3.799, 6.464], [4.074, 2.688, 10.021], [3.657, 6.568, 9.411], [1.507, 2.741, 8.069], [5.242, 6.567, 9.869], [8.655, 8.846, 12.257], [4.56, 10.199, 11.703], [2.793, 7.802, 10.067], [5.048, 0.853, 19.893], [3.522, 9.854, 18.172], [10.068, 0.605, 24.036], [8.321, 9.989, 23.749], [10.055, 8.63, 21.464], [6.569, 9.667, 25.56], [8.319, 7.265, 23.557], [8.316, 2.015, 23.549], [1.34, 2.212, 21.435], [3.062, 3.366, 21.684], [4.716, 6.084, 19.891], [4.817, 8.519, 25.138], [10.026, 6.068, 21.742], [10.061, 0.828, 21.792], [1.317, 8.521, 25.141], [1.317, 4.742, 23.751], [3.187, 0.833, 21.852], [4.817, 9.99, 23.746], [8.317, 3.266, 25.135], [6.146, 7.385, 16.85], [8.318, 4.74, 23.749], [1.339, 3.595, 19.821], [8.348, 7.413, 21.449], [3.069, 1.974, 25.505], [3.072, 7.225, 25.514], [6.841, 9.316, 18.717], [6.568, 5.854, 24.04], [1.397, 8.775, 19.645], [10.208, 10.164, 19.954], [1.445, 0.782, 20.001], [4.815, 4.742, 23.75], [6.564, 7.226, 25.508], [6.567, 1.974, 25.503], [3.027, 6.061, 21.863], [6.512, 2.965, 18.043], [4.814, 7.266, 23.554], [4.972, 9.006, 20.473], [4.815, 2.015, 23.549], [10.064, 1.973, 25.508], [1.317, 9.991, 23.748], [3.067, 0.605, 24.034], [1.314, 7.268, 23.559], [8.193, 0.747, 19.973], [8.347, 2.264, 21.43], [8.319, 8.518, 25.14], [3.072, 4.738, 20.128], [3.066, 9.667, 25.561], [1.314, 2.018, 23.551], [4.816, 3.266, 25.135], [10.069, 9.665, 25.564], [10.065, 7.223, 25.517], [1.288, 7.517, 21.405], [10.067, 5.856, 24.043], [3.132, 10.024, 20.191], [1.316, 3.268, 25.137], [6.569, 0.603, 24.033], [3.066, 5.856, 24.042], [7.879, 7.529, 17.808], [10.137, 0.501, 18.01], [8.475, 3.726, 19.829], [6.542, 0.947, 21.931], [10.236, 4.752, 20.13], [4.719, 7.31, 21.483], [4.853, 2.252, 21.456], [6.567, 4.414, 25.563], [6.543, 6.312, 21.954], [2.94, 8.592, 21.662], [3.894, 8.646, 15.426], [9.188, 4.223, 15.942], [10.067, 4.414, 25.565], [0.533, 7.362, 18.154], [3.065, 4.414, 25.565], [1.462, 6.225, 19.783], [10.101, 3.33, 21.703], [9.188, 0.347, 16.488], [8.155, 1.875, 16.234], [5.608, 7.253, 14.848], [6.601, 3.436, 21.509], [6.538, 10.225, 20.152], [1.328, 6.047, 16.701], [6.254, 3.819, 15.381], [9.46, 3.378, 11.154], [8.195, 9.422, 16.661], [7.363, 5.269, 17.519], [6.501, 4.72, 19.607], [10.186, 0.138, 15.145], [7.508, 6.754, 19.707], [3.333, 4.7, 18.02], [9.314, 5.863, 15.164], [9.455, 8.526, 18.86], [2.848, 9.62, 16.511], [2.197, 3.543, 15.682], [6.725, 8.661, 14.456], [2.555, 0.613, 15.796], [4.008, 5.756, 15.305], [2.735, 4.98, 16.368], [7.378, 3.579, 16.612], [7.262, 9.056, 21.37], [9.454, 7.187, 16.45], [0.016, 5.905, 13.98], [4.7, 3.504, 19.832], [9.691, 5.934, 18.64], [1.305, 8.749, 16.809]]}, "structure_after_r2SCAN": {"cell_angstrom": [10.5, 10.5, 31.0], "elements": "O Si O O O O Si O O O Si O O Si O O Si Si Si O O Si O O O Si Si O Si O O O Si O O Si Si O O Si O Si O Si O O O O Si Si O O Si O O Si O O Si O O O O O O O Si O O O Si O O O Hf O O O O O Hf O O Hf O O Hf O O O Hf O O O Hf O O O Hf O Hf O O O O O O O O O O O Hf O O Hf Hf Hf O O Hf O O Hf Hf Hf Hf Hf Hf Hf O O O Hf Hf Hf O O O O O O Hf O O O Mo O Pa O Mo O O O O O Pa O O O Mo O Mo O O O O Mo Mo O O O O O O", "tags": "0100100010110011011101001011001101001001100010000001001000010111011011111122122211121122122121122121112221121222221121222221212221111111211112121111111111111111111111111111111", "positions_angstrom": [[7.891, 5.193, 6.574], [9.341, 1.79, 10.638], [6.822, 0.282, 8.303], [1.609, 0.13, 8.254], [1.857, 1.598, 10.54], [0.536, 1.276, 6.132], [8.693, 3.921, 7.238], [8.406, 7.182, 8.275], [3.527, 9.008, 12.198], [0.491, 7.145, 8.167], [8.834, 4.688, 10.347], [7.816, 1.714, 10.117], [2.058, 3.404, 5.624], [9.74, 7.282, 9.214], [9.695, 6.092, 10.355], [7.042, 8.908, 10.196], [4.563, 2.6, 8.512], [2.381, 8.0, 11.641], [3.261, 5.123, 11.734], [7.307, 5.03, 10.826], [5.439, 8.671, 8.007], [9.975, 9.344, 11.427], [3.94, 5.146, 5.485], [1.858, 6.798, 5.894], [3.044, 5.228, 10.125], [4.308, 0.776, 6.184], [6.025, 5.967, 11.135], [0.922, 8.709, 11.903], [6.03, 9.64, 9.157], [7.02, 7.79, 6.101], [6.021, 9.843, 12.385], [3.936, 1.117, 12.129], [7.302, 1.797, 8.57], [9.843, 8.74, 9.915], [4.41, 7.724, 5.739], [0.564, 7.515, 6.571], [7.093, 8.741, 11.832], [9.622, 7.086, 5.943], [4.414, 2.258, 5.435], [3.162, 2.25, 11.267], [9.819, 0.495, 11.531], [1.221, 1.483, 9.056], [6.127, 2.892, 8.61], [3.434, 6.524, 6.221], [4.887, 5.234, 12.062], [3.928, 3.719, 7.558], [5.436, 10.142, 5.826], [4.317, 1.161, 7.775], [8.194, 6.815, 6.694], [3.628, 3.622, 5.969], [8.135, 2.38, 7.286], [2.55, 6.493, 12.332], [0.884, 2.815, 6.553], [3.536, 6.479, 7.831], [10.133, 1.555, 9.254], [1.424, 10.497, 6.632], [8.848, 4.271, 8.798], [2.868, 0.084, 5.896], [5.616, 8.594, 6.39], [8.068, 5.451, 14.103], [0.703, 9.109, 6.313], [6.519, 7.207, 12.087], [2.82, 3.604, 12.126], [4.809, 10.174, 10.105], [10.112, 3.799, 6.464], [4.082, 2.676, 10.024], [3.644, 6.555, 9.406], [1.507, 2.741, 8.069], [5.235, 6.554, 9.845], [8.658, 8.829, 12.247], [4.563, 10.17, 11.725], [2.784, 7.784, 10.061], [5.679, -0.348, 19.801], [4.041, 8.826, 18.058], [10.704, -0.624, 23.933], [8.956, 8.76, 23.646], [10.632, 7.434, 21.316], [7.204, 8.438, 25.458], [8.955, 6.036, 23.454], [8.951, 0.786, 23.447], [1.974, 1.027, 21.336], [3.688, 2.172, 21.595], [5.373, 4.912, 19.794], [5.453, 7.29, 25.035], [10.657, 4.874, 21.644], [10.708, -0.369, 21.709], [1.952, 7.292, 25.039], [1.952, 3.513, 23.649], [3.811, -0.37, 21.75], [5.453, 8.761, 23.644], [8.952, 2.037, 25.033], [6.838, 6.507, 16.669], [8.954, 3.511, 23.647], [1.984, 2.428, 19.728], [8.968, 6.23, 21.371], [3.704, 0.745, 25.402], [3.708, 5.996, 25.411], [7.557, 8.148, 18.691], [7.203, 4.625, 23.938], [2.027, 7.593, 19.568], [10.809, 9.007, 19.807], [2.047, -0.39, 19.891], [5.451, 3.513, 23.647], [7.2, 5.997, 25.406], [7.202, 0.745, 25.4], [3.69, 4.872, 21.763], [7.164, 1.853, 18.101], [5.449, 6.037, 23.451], [5.518, 7.77, 20.211], [5.451, 0.786, 23.447], [10.699, 0.744, 25.406], [1.952, 8.762, 23.646], [3.702, -0.624, 23.932], [1.95, 6.039, 23.456], [8.821, -0.53, 19.985], [9.011, 1.061, 21.345], [8.954, 7.289, 25.037], [3.72, 3.557, 20.016], [3.702, 8.438, 25.459], [1.949, 0.789, 23.449], [5.452, 2.037, 25.032], [10.705, 8.436, 25.462], [10.7, 5.994, 25.415], [1.92, 6.335, 21.317], [10.702, 4.627, 23.94], [3.724, 8.837, 20.09], [1.951, 2.039, 25.035], [7.205, -0.626, 23.931], [3.702, 4.628, 23.939], [8.512, 6.393, 17.693], [10.647, -0.526, 17.94], [9.13, 2.558, 19.781], [7.152, -0.297, 21.838], [10.888, 3.583, 20.01], [5.382, 6.142, 21.368], [5.472, 1.056, 21.36], [7.202, 3.186, 25.46], [7.179, 5.006, 21.821], [3.58, 7.398, 21.584], [4.253, 7.863, 15.275], [9.3, 3.202, 15.454], [10.702, 3.185, 25.463], [1.207, 6.218, 18.049], [3.701, 3.186, 25.462], [2.111, 5.06, 19.702], [10.757, 2.138, 21.608], [9.734, -0.696, 16.391], [8.586, 0.767, 16.162], [6.121, 6.712, 14.734], [7.245, 2.187, 21.42], [7.111, 8.985, 20.133], [2.213, 5.176, 16.592], [6.45, 2.553, 15.511], [9.459, 3.373, 11.152], [8.903, 8.279, 16.496], [7.832, 4.16, 17.464], [7.162, 3.544, 19.58], [10.745, -0.738, 15.041], [8.22, 5.591, 19.612], [4.006, 3.526, 17.893], [9.582, 4.886, 14.823], [10.113, 7.371, 18.691], [3.225, 8.738, 16.456], [2.989, 2.765, 15.332], [7.006, 8.298, 14.432], [2.894, -0.21, 15.906], [4.831, 4.955, 15.294], [3.567, 4.053, 16.239], [7.782, 2.449, 16.522], [7.635, 7.721, 21.4], [9.994, 5.934, 16.262], [0.32, 4.891, 13.684], [5.344, 2.35, 19.788], [10.411, 4.731, 18.464], [1.713, 7.82, 16.773]]}, "run_times": ["melt and quench of 2 cells with the learned potential PET-MAD, 64 runs (175 atoms): 2,319 to 5,600 s each on 4 vCPUs (AMD EPYC, Intel Xeon).", "r²SCAN relaxation, 127 runs (175 atoms): 278 to 2,631 s each on 16 vCPUs (AMD EPYC, Intel Xeon).", "HSE06 single point, 4 runs (175 atoms): 526 to 1,227 s each on 16 vCPUs (AMD EPYC, Intel Xeon)."]}